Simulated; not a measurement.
{"formula": "Y3CuGeSe7", "space_group": "P6_3", "property": "point defect", "of": {"defect": "Tb on Y's site"}, "method": {"name": "HSE06 supercell at one k-point, with the atoms held where r²SCAN left them after a search in PBEsol, and corrected for its size, with the 4f electrons of Tb held in the core, as many as Tb³⁺ has", "program": "VASP 6.6.1, with our DFT code for the band gap and the permittivities, and pydefect 0.10.1 for the correction", "known_error": "This sort of defect wasn't checked systematically, but donors' levels deeper than 0.1 eV were 0.3 eV from measured ones on average, and anion vacancies' 0.5 eV; any level at which the 4f shell of Tb gains or loses an electron is missing, and so is any charge that needs one; it binds localised holes less deeply than our study in r²SCAN, by up to 2 eV in the widest gaps."}, "notes": ["Charges from +2 to −2 were calculated, in a supercell of 48 atoms whose images lie 10.3 Å apart. There, at one mean-value k-point, away from Γ, VASP relaxed 15 defect structures with PBEsol, and then, with r²SCAN, the best at each charge that the defect held. A relaxation stops, often at its first step in the second functional, once it is predicted to gain under 4 meV more in the first or 8 meV in the second, and that gain is counted. One that runs out of steps may have up to 50 meV left. The size correction (after Kumagai and Oba) uses a static permittivity of 16.2 to 16.9 by axis.", "The 4f electrons of Tb are held in the core, so any band edge, level or trapping that they would bring is left out.", "An electron that might trap itself beside it wasn't sought. Only the nearest neighbours are listed, so longer bonds may be left out.", "The remaining notes are on the crystal's structure and ground state.", "r²SCAN puts Cu's and Ag's filled d levels too high, so such a compound's gap is typically 0.6 to 1.1 eV too narrow, and can close."], "values": {"host_band_gap_eV": 2.06, "stable_charges": [0], "transition_levels": []}, "structure": {"cell": {"a": 10.267, "c": 6.18}, "sites": [["Y", "6c", 0.1406, 0.3573, 0], ["Cu", "2a", 0, 0, 0.4282], ["Ge", "2b", "1/3", "2/3", 0.5832], ["Se", "2b", "1/3", "2/3", 0.2038], ["Se", "6c", 0.0938, 0.5724, 0.7456], ["Se", "6c", 0.1064, 0.2615, 0.4491]], "relaxed_in": "r²SCAN", "starting_structure": "a calculated one from the Materials Project"}, "ground_state": {"method": "r²SCAN", "program": "our DFT code", "energy_above_hull_meV_per_atom": 9, "magnetic_order": "none"}, "notes_on_the_results": {"notes": ["VASP then ran HSE06 on two of the defect's structures and on the perfect cell, with the atoms held. Those are the states that were stable in r²SCAN or might become so, and the hybrid hasn't tested any other charge. The valence-band top is the perfect cell's highest level, moved by r²SCAN's step from its k-point to the true top, and the gap of 2.1 eV is HSE06's by our DFT code.", "The defect is neutral at every Fermi level, with no level found in the gap. No positive state was found to be stable in the gap. No negative state was found to be stable in the gap.", "Counting from the valence-band top, the study from r²SCAN's energies, in the same gap, has (+1/0) at 0.03 eV. That study's energy at a charge of +1 isn't plain r²SCAN's, whose self-interaction tends to spread a carrier. The trapped hole's energy is taken from its orbital, as calculated in the same structure without that carrier.", "At a charge of 0, it has 7 Se at 2.85 to 3.20 Å and 1 Cu at 3.21 Å, where Y had 7 Se at 2.85 to 3.22 Å and 1 Cu at 3.23 Å.", "In HSE06 some of the charge is in a band at a charge of +1, so that state is left out."]}, "run_times": {"this_property": ["Our DFT code, r²SCAN single point (24 atoms, 36 k-points): 33 s on 4 vCPUs (AMD EPYC).", "Our DFT code, HSE06 single point with band energies (24 atoms, 45 k-points, bands at 2 k-points): 3.8 min on 32 vCPUs (AMD EPYC).", "Our DFT code, r²SCAN single point with band energies (24 atoms, 45 k-points, bands at 4 k-points): 33 s on 4 vCPUs (AMD EPYC).", "Our DFT code, r²SCAN DFPT Γ-point phonons, permittivity and Born charges with their ground state (24 atoms, 45 k-points, further k-points of its own for the field's response): 3.3 min on 16 vCPUs (AMD EPYC).", "pydefect, finite-size charge corrections, 18 runs: 2 to 3 s each on 4 vCPUs, summing to 38 s.", "Its runs, timed or not, include those on the perfect crystal, and the semilocal search for the defect's structures."]}}